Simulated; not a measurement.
{"material": "amorphous Hf₀.₈Al₀.₂O₁.₉ on Si₃Ge", "family": "amorphous insulators on silicon, germanium and other cubic channels", "design": {"channel": "Si3Ge", "host": "Hf", "guest": "Al", "share": 0.2, "nitrogen": 0}, "what": "one periodic stack of amorphous Hf₀.₈Al₀.₂O₁.₉ and Si₃Ge(001), with two interfaces", "formula": "Al8Hf32Ge24O92Si64", "method": "A stack is periodic, with two abrupt interfaces on Si₃Ge(001), and has no native oxide, interlayer, hydrogen or fixed charge. The insulator has just enough extra anions to take the electrons of the faces' cut bonds. The channel is an unstrained, ordered cell of eight atoms, and not a random alloy. The insulator was melted and quenched between the faces by the learned potential PET-MAD, with every mass set to 25 u, under restraints that keep the channel whole, its back bonds free of anions, the anions apart and the film unpolarised. Then r²SCAN relaxed it for up to about eight steps at one k-point, with the channel's inner planes held, and lined up the two sides by the potentials at their atoms. The insulator's edges are medians over 6 cells of the glass alone, which PET-MAD quenched and r²SCAN relaxed. They are from PBE0 with 1/ε∞ of exact exchange, in one snapshot of PET-MAD's zero-point and 300 K vibrations. The channel's edges are HSE06's at r²SCAN's lattice, with the valence edge raised as spin–orbit coupling raises r²SCAN's. The code is our DFT code, but for the channel's lattice and spin–orbit shift and the glass's ε∞, which are VASP's.", "check_against_measurements": {"summary": "This method failed its check, against internal photoemission from one group on 12 channels and photoemission from seven groups on silicon. Between channels, a change in the insulator's conduction edge over the channel's valence edge was 0.68 eV off (root mean square), where 0.5 was allowed and predicting no change gives 0.70. A change of insulator was 0.69 eV off for electrons, against 0.64, and 0.87 for holes, against 0.92. Without silica, both were about twice as far off as predicting no change. Against internal photoemission, the conduction edges of insulators other than silica lay 0.5 eV too low on silicon, on average, and 0.5 eV too high on germanium. Barriers for holes were 0.7 eV too high on average, and Al₂O₃'s and HfO₂'s on silicon 0.9 to 2.3 eV too high. Nine of the alloy channels weren't compared, SiGe among them. The channel's gap, which the barrier for electrons subtracts, is unchecked, as are the density, the permittivity and the bonds.", "properties": {}}, "caveats": ["The potential feels no long-range field, and it sets where the ions near the interface end up, and so the interface's dipole. Melting eight pairs again in r²SCAN moved their mean barriers by up to 0.7 eV, and the standard errors leave that out.", "A stack has a gap if r²SCAN gives it over 0.3 eV at its one k-point. The others are averaged in, and the mean is unsound if they are the majority.", "By our own rule, a cell is partly crystallised if its cations' strongest Bragg peak is over half a perfect crystal's. Glassy ones have 0.15 to 0.4 of it, and some lie between.", "The hybrid's gaps of these glasses can miss those of real films by about 2 eV either way. Silica's is 9.9 eV against a measured 8.9 (Afanas'ev and Stesmans, 2000)."], "against_photoemission": "This very pair wasn't compared. In the check's HfO₂ on Si, the insulator's conduction edge over the channel's valence edge is 0.65 eV below the median of 3 series of measurements (whose values span 0.1 eV), and the barrier for holes is 1.12 eV above the median of 6 series of measurements (whose values span 0.6 eV). In the check's Hf₀.₉Si₀.₁O₂ on Si, the insulator's conduction edge over the channel's valence edge is 0.25 eV below one group's measured value, and the barrier for holes is 0.63 eV above one group's measured value. This design may miss by another amount.", "this_stack": {"electron_barrier_ev": 1.112, "hole_barrier_ev": 4.363, "r2scan_gap_at_one_k_point_ev": 1.134}, "mean_of_all_stacks": {"electron_barrier_ev": 1.538, "hole_barrier_ev": 3.936, "percent_with_a_gap": 100.0}, "partly_crystallised": false, "strongest_bragg_peak_of_the_cations": 0.307, "mean_atom_of_the_channel_faces": {"bonds_to_insulator_anions": 2.0, "bonds_to_insulator_cations": 0.0, "bonds_along_the_face": 0.0, "share_with_under_four_bonds": 0.0}, "largest_force_left_ev_angstrom": 0.161, "quench_ps": 13.8, "structure_from_learned_potential": {"lattice_angstrom": [[10.99, 0.0, 0.0], [0.0, 10.99, 0.0], [0.0, 0.0, 30.694]], "sites_fractional": [["Si", 0.0259, 0.0232, 0.4508], ["Si", 0.2543, 0.2031, 0.4517], ["Si", 0.9978, 0.4846, 0.4523], ["Si", 0.2875, 0.7866, 0.4468], ["Si", 0.4914, 0.9859, 0.4385], ["Si", 0.7879, 0.2821, 0.4603], ["Si", 0.5046, 0.5292, 0.4518], ["Si", 0.7192, 0.7254, 0.4519], ["Ge", 0.1386, 0.3663, 0.4099], ["Si", 0.3783, 0.1212, 0.3968], ["Ge", 0.1241, 0.8751, 0.4056], ["Si", 0.3801, 0.6353, 0.4022], ["Ge", 0.6235, 0.3731, 0.413], ["Si", 0.8812, 0.1354, 0.4093], ["Ge", 0.6314, 0.8644, 0.401], ["Si", 0.8786, 0.6257, 0.4094], ["Si", 0.0045, 0.2528, 0.3607], ["Ge", 0.2465, 0.9973, 0.356], ["Si", 0.9975, 0.7482, 0.3608], ["Ge", 0.2514, 0.5008, 0.3604], ["Si", 0.5053, 0.2551, 0.3595], ["Ge", 0.7572, 0.0065, 0.3607], ["Si", 0.5016, 0.7503, 0.3556], ["Ge", 0.7501, 0.4995, 0.3621], ["Si", 0.1236, 0.1264, 0.3133], ["Si", 0.3764, 0.3736, 0.3133], ["Si", 0.1236, 0.6264, 0.3133], ["Si", 0.3764, 0.8736, 0.3133], ["Si", 0.6236, 0.1264, 0.3133], ["Si", 0.8764, 0.3736, 0.3133], ["Si", 0.6236, 0.6264, 0.3133], ["Si", 0.8764, 0.8736, 0.3133], ["Si", 0.9986, 0.0014, 0.2695], ["Si", 0.2514, 0.2486, 0.2695], ["Si", 0.9986, 0.5014, 0.2695], ["Si", 0.2514, 0.7486, 0.2695], ["Si", 0.4986, 0.0014, 0.2695], ["Si", 0.7514, 0.2486, 0.2695], ["Si", 0.4986, 0.5014, 0.2695], ["Si", 0.7514, 0.7486, 0.2695], ["Ge", 0.1236, 0.3736, 0.2248], ["Si", 0.3764, 0.1264, 0.2248], ["Ge", 0.1236, 0.8736, 0.2248], ["Si", 0.3764, 0.6264, 0.2248], ["Ge", 0.6236, 0.3736, 0.2248], ["Si", 0.8764, 0.1264, 0.2248], ["Ge", 0.6236, 0.8736, 0.2248], ["Si", 0.8764, 0.6264, 0.2248], ["Si", 0.9986, 0.2486, 0.179], ["Ge", 0.2514, 0.0014, 0.179], ["Si", 0.9986, 0.7486, 0.179], ["Ge", 0.2514, 0.5014, 0.179], ["Si", 0.4986, 0.2486, 0.179], ["Ge", 0.7514, 0.0014, 0.179], ["Si", 0.4986, 0.7486, 0.179], ["Ge", 0.7514, 0.5014, 0.179], ["Si", 0.1236, 0.1264, 0.1343], ["Si", 0.3764, 0.3736, 0.1343], ["Si", 0.1236, 0.6264, 0.1343], ["Si", 0.3764, 0.8736, 0.1343], ["Si", 0.6236, 0.1264, 0.1343], ["Si", 0.8764, 0.3736, 0.1343], ["Si", 0.6236, 0.6264, 0.1343], ["Si", 0.8764, 0.8736, 0.1343], ["Si", 0.0037, 0.0004, 0.0915], ["Si", 0.247, 0.2529, 0.0879], ["Si", 0.004, 0.4957, 0.0921], ["Si", 0.2554, 0.7476, 0.0921], ["Si", 0.4999, 0.0043, 0.0872], ["Si", 0.7542, 0.2416, 0.0919], ["Si", 0.495, 0.5036, 0.0897], ["Si", 0.7461, 0.7503, 0.0913], ["Ge", 0.1149, 0.3728, 0.0407], ["Si", 0.3754, 0.1379, 0.0424], ["Ge", 0.1341, 0.8758, 0.0491], ["Si", 0.374, 0.6333, 0.0436], ["Ge", 0.6212, 0.3661, 0.0514], ["Si", 0.8786, 0.116, 0.0464], ["Ge", 0.6261, 0.8689, 0.0418], ["Si", 0.8831, 0.6282, 0.053], ["Si", 0.9618, 0.2621, 0.9996], ["Ge", 0.2656, 0.9886, 0.9988], ["Si", 0.0089, 0.7451, 0.0096], ["Ge", 0.2163, 0.5392, 0.9983], ["Si", 0.5199, 0.2438, 0.9986], ["Ge", 0.8007, 0.9502, 0.9996], ["Si", 0.4746, 0.7742, 0.9962], ["Ge", 0.7665, 0.4878, 0.0123], ["Al", 0.8087, 0.2261, 0.872], ["O", 0.0514, 0.3966, 0.6052], ["Hf", 0.9787, 0.4374, 0.8524], ["O", 0.518, 0.7257, 0.9492], ["Hf", 0.0673, 0.2672, 0.7527], ["O", 0.1967, 0.0326, 0.95], ["O", 0.2919, 0.8729, 0.8778], ["O", 0.1171, 0.6515, 0.5826], ["O", 0.8597, 0.3684, 0.8947], ["O", 0.2512, 0.7335, 0.4943], ["O", 0.8594, 0.585, 0.5888], ["Hf", 0.7736, 0.3592, 0.6904], ["O", 0.7697, 0.5424, 0.6756], ["Hf", 0.4487, 0.7991, 0.5859], ["O", 0.4968, 0.5065, 0.7903], ["O", 0.3885, 0.3556, 0.6172], ["O", 0.8131, 0.3104, 0.6241], ["O", 0.1777, 0.132, 0.7257], ["Hf", 0.7024, 0.603, 0.6137], ["O", 0.2783, 0.2418, 0.7883], ["O", 0.8573, 0.5377, 0.8216], ["Hf", 0.8607, 0.9324, 0.6327], ["O", 0.4056, 0.1206, 0.6713], ["O", 0.6999, 0.9868, 0.6556], ["Hf", 0.4081, 0.6773, 0.6907], ["O", 0.6862, 0.2074, 0.907], ["Al", 0.6418, 0.0724, 0.9336], ["O", 0.417, 0.6557, 0.8675], ["O", 0.2211, 0.4534, 0.6638], ["O", 0.6277, 0.7309, 0.5764], ["O", 0.1043, 0.0018, 0.8503], ["O", 0.4986, 0.5466, 0.6636], ["O", 0.7593, 0.7709, 0.6503], ["O", 0.7355, 0.1786, 0.7062], ["O", 0.7755, 0.7934, 0.736], ["O", 0.3653, 0.0054, 0.7888], ["O", 0.3389, 0.2022, 0.4946], ["O", 0.1356, 0.1184, 0.4633], ["O", 0.5289, 0.2942, 0.5388], ["Al", 0.0053, 0.5476, 0.6041], ["O", 0.9794, 0.8413, 0.6768], ["O", 0.7146, 0.0497, 0.814], ["O", 0.155, 0.4308, 0.7552], ["O", 0.5505, 0.015, 0.7194], ["Hf", 0.0896, 0.1114, 0.9075], ["O", 0.0811, 0.912, 0.7731], ["O", 0.669, 0.6567, 0.8032], ["O", 0.5851, 0.1184, 0.9841], ["O", 0.9599, 0.3221, 0.7013], ["Hf", 0.667, 0.3945, 0.9244], ["O", 0.4977, 0.8062, 0.652], ["O", 0.5509, 0.9846, 0.8982], ["O", 0.4229, 0.5003, 0.4956], ["Hf", 0.2105, 0.593, 0.5303], ["O", 0.7107, 0.3821, 0.7514], ["O", 0.4009, 0.3249, 0.7196], ["O", 0.0039, 0.2013, 0.9548], ["O", 0.9479, 0.0737, 0.6651], ["Hf", 0.2365, 0.9, 0.8165], ["O", 0.347, 0.0797, 0.5738], ["O", 0.6116, 0.1471, 0.596], ["O", 0.0995, 0.6519, 0.9831], ["O", 0.7977, 0.9352, 0.569], ["Hf", 0.1491, 0.5565, 0.7066], ["Hf", 0.3796, 0.1369, 0.7412], ["Al", 0.9432, 0.9899, 0.5496], ["Al", 0.6795, 0.8555, 0.5425], ["O", 0.9424, 0.1315, 0.5766], ["O", 0.9702, 0.6379, 0.7461], ["O", 0.8899, 0.3903, 0.4678], ["Hf", 0.9446, 0.0036, 0.8182], ["O", 0.9447, 0.1089, 0.7615], ["O", 0.3787, 0.8805, 0.9774], ["Hf", 0.2773, 0.0652, 0.63], ["O", 0.7541, 0.2916, 0.8232], ["O", 0.5554, 0.0611, 0.4776], ["O", 0.7454, 0.8007, 0.4958], ["O", 0.2556, 0.431, 0.559], ["O", 0.7702, 0.9905, 0.9463], ["O", 0.5186, 0.3379, 0.9577], ["O", 0.0164, 0.9012, 0.5926], ["O", 0.7106, 0.5338, 0.9612], ["Hf", 0.0547, 0.9946, 0.7151], ["Hf", 0.443, 0.4472, 0.5591], ["O", 0.9757, 0.9714, 0.4965], ["O", 0.2783, 0.5084, 0.9461], ["Hf", 0.7087, 0.1878, 0.7711], ["Al", 0.22, 0.3703, 0.6134], ["Hf", 0.981, 0.2297, 0.6269], ["O", 0.3871, 0.8929, 0.4591], ["O", 0.0715, 0.5356, 0.4952], ["Hf", 0.5951, 0.1349, 0.6627], ["O", 0.1801, 0.9509, 0.6692], ["O", 0.5323, 0.9249, 0.549], ["Hf", 0.6279, 0.8621, 0.6994], ["O", 0.6247, 0.461, 0.5829], ["O", 0.3877, 0.6341, 0.5697], ["Hf", 0.5265, 0.0392, 0.8316], ["O", 0.8536, 0.3599, 0.9898], ["O", 0.9174, 0.1128, 0.8713], ["O", 0.2981, 0.7433, 0.7959], ["O", 0.1119, 0.5484, 0.8684], ["Hf", 0.4701, 0.122, 0.5306], ["O", 0.5163, 0.8502, 0.8338], ["O", 0.6102, 0.4588, 0.8707], ["O", 0.231, 0.7106, 0.6784], ["Hf", 0.6969, 0.287, 0.5698], ["Hf", 0.2837, 0.5393, 0.8843], ["Hf", 0.8796, 0.6848, 0.6924], ["O", 0.5129, 0.7528, 0.7368], ["Hf", 0.3416, 0.4187, 0.7725], ["Hf", 0.1322, 0.7973, 0.6298], ["O", 0.4201, 0.1556, 0.8602], ["Hf", 0.6735, 0.4687, 0.8109], ["O", 0.5981, 0.3208, 0.6659], ["O", 0.0221, 0.6124, 0.6578], ["O", 0.0125, 0.3068, 0.8118], ["Hf", 0.452, 0.8254, 0.8983], ["O", 0.7593, 0.2455, 0.5112], ["O", 0.5298, 0.1833, 0.7801], ["Al", 0.4532, 0.3915, 0.668], ["O", 0.2843, 0.8654, 0.6037], ["O", 0.9172, 0.8385, 0.9849], ["O", 0.3277, 0.4088, 0.8426], ["O", 0.8849, 0.8386, 0.829], ["Al", 0.3007, 0.2484, 0.8473], ["O", 0.1763, 0.2458, 0.8823], ["O", 0.6176, 0.6211, 0.466], ["O", 0.1718, 0.2129, 0.6275], ["Hf", 0.4724, 0.6954, 0.8017], ["O", 0.3229, 0.572, 0.7355], ["Hf", 0.8414, 0.706, 0.7921]]}, "structure_after_r2scan": {"lattice_angstrom": [[10.99, 0.0, 0.0], [0.0, 10.99, 0.0], [0.0, 0.0, 30.694]], "sites_fractional": [["Si", 0.02, 0.0271, 0.4478], ["Si", 0.2485, 0.2053, 0.4479], ["Si", 0.9903, 0.4852, 0.4486], ["Si", 0.2843, 0.7882, 0.4449], ["Si", 0.4877, 0.9872, 0.436], ["Si", 0.7816, 0.2833, 0.457], ["Si", 0.502, 0.5301, 0.4489], ["Si", 0.7151, 0.7257, 0.4485], ["Ge", 0.1353, 0.3685, 0.4087], ["Si", 0.3754, 0.1225, 0.3952], ["Ge", 0.1188, 0.8744, 0.4055], ["Si", 0.3767, 0.6367, 0.4011], ["Ge", 0.6181, 0.3722, 0.4121], ["Si", 0.8758, 0.1369, 0.4076], ["Ge", 0.6281, 0.8662, 0.3993], ["Si", 0.875, 0.6274, 0.4077], ["Si", 0.0029, 0.252, 0.3596], ["Ge", 0.2441, 0.9951, 0.3555], ["Si", 0.9962, 0.7476, 0.3596], ["Ge", 0.2506, 0.5009, 0.3593], ["Si", 0.5038, 0.2541, 0.3583], ["Ge", 0.7561, 0.0063, 0.3592], ["Si", 0.5, 0.7499, 0.3546], ["Ge", 0.7478, 0.4989, 0.3613], ["Si", 0.1236, 0.1264, 0.3133], ["Si", 0.3764, 0.3736, 0.3133], ["Si", 0.1236, 0.6264, 0.3133], ["Si", 0.3764, 0.8736, 0.3133], ["Si", 0.6236, 0.1264, 0.3133], ["Si", 0.8764, 0.3736, 0.3133], ["Si", 0.6236, 0.6264, 0.3133], ["Si", 0.8764, 0.8736, 0.3133], ["Si", 0.9986, 0.0014, 0.2695], ["Si", 0.2514, 0.2486, 0.2695], ["Si", 0.9986, 0.5014, 0.2695], ["Si", 0.2514, 0.7486, 0.2695], ["Si", 0.4986, 0.0014, 0.2695], ["Si", 0.7514, 0.2486, 0.2695], ["Si", 0.4986, 0.5014, 0.2695], ["Si", 0.7514, 0.7486, 0.2695], ["Ge", 0.1236, 0.3736, 0.2248], ["Si", 0.3764, 0.1264, 0.2248], ["Ge", 0.1236, 0.8736, 0.2248], ["Si", 0.3764, 0.6264, 0.2248], ["Ge", 0.6236, 0.3736, 0.2248], ["Si", 0.8764, 0.1264, 0.2248], ["Ge", 0.6236, 0.8736, 0.2248], ["Si", 0.8764, 0.6264, 0.2248], ["Si", 0.9986, 0.2486, 0.179], ["Ge", 0.2514, 0.0014, 0.179], ["Si", 0.9986, 0.7486, 0.179], ["Ge", 0.2514, 0.5014, 0.179], ["Si", 0.4986, 0.2486, 0.179], ["Ge", 0.7514, 0.0014, 0.179], ["Si", 0.4986, 0.7486, 0.179], ["Ge", 0.7514, 0.5014, 0.179], ["Si", 0.1236, 0.1264, 0.1343], ["Si", 0.3764, 0.3736, 0.1343], ["Si", 0.1236, 0.6264, 0.1343], ["Si", 0.3764, 0.8736, 0.1343], ["Si", 0.6236, 0.1264, 0.1343], ["Si", 0.8764, 0.3736, 0.1343], ["Si", 0.6236, 0.6264, 0.1343], ["Si", 0.8764, 0.8736, 0.1343], ["Si", 0.0041, 0.0007, 0.091], ["Si", 0.2458, 0.2524, 0.0874], ["Si", 0.0033, 0.4957, 0.0916], ["Si", 0.2555, 0.7473, 0.0916], ["Si", 0.5008, 0.0037, 0.0867], ["Si", 0.7546, 0.2408, 0.0913], ["Si", 0.4954, 0.5023, 0.0891], ["Si", 0.7454, 0.7498, 0.0907], ["Ge", 0.1124, 0.3725, 0.0391], ["Si", 0.3733, 0.1354, 0.0415], ["Ge", 0.1316, 0.8728, 0.0485], ["Si", 0.3736, 0.6329, 0.0419], ["Ge", 0.6213, 0.3645, 0.0499], ["Si", 0.8801, 0.1159, 0.0447], ["Ge", 0.6257, 0.8687, 0.04], ["Si", 0.8814, 0.6268, 0.052], ["Si", 0.9595, 0.2625, 0.9969], ["Ge", 0.2634, 0.9847, 0.9984], ["Si", 0.0061, 0.7437, 0.0081], ["Ge", 0.2122, 0.5408, 0.998], ["Si", 0.5171, 0.2412, 0.998], ["Ge", 0.8019, 0.9508, 0.9978], ["Si", 0.4736, 0.7736, 0.9944], ["Ge", 0.767, 0.4859, 0.0112], ["Al", 0.8055, 0.2347, 0.8707], ["O", 0.0332, 0.3982, 0.5999], ["Hf", 0.9668, 0.4494, 0.8497], ["O", 0.5185, 0.7274, 0.9468], ["Hf", 0.0365, 0.2728, 0.7487], ["O", 0.186, 0.0229, 0.9503], ["O", 0.3, 0.8966, 0.8744], ["O", 0.1023, 0.6553, 0.5787], ["O", 0.8544, 0.3775, 0.8921], ["O", 0.2474, 0.7375, 0.4931], ["O", 0.8451, 0.5836, 0.581], ["Hf", 0.7464, 0.3663, 0.6865], ["O", 0.7488, 0.5482, 0.67], ["Hf", 0.4307, 0.7996, 0.5816], ["O", 0.4787, 0.5067, 0.7886], ["O", 0.3679, 0.3539, 0.6141], ["O", 0.7961, 0.319, 0.6208], ["O", 0.1505, 0.1442, 0.7244], ["Hf", 0.6916, 0.6074, 0.607], ["O", 0.2848, 0.2409, 0.7874], ["O", 0.8416, 0.5391, 0.8171], ["Hf", 0.8469, 0.9468, 0.6286], ["O", 0.3863, 0.1293, 0.6686], ["O", 0.685, 0.9882, 0.6533], ["Hf", 0.3859, 0.6771, 0.689], ["O", 0.6867, 0.2115, 0.9065], ["Al", 0.6445, 0.074, 0.9319], ["O", 0.4026, 0.6626, 0.8661], ["O", 0.196, 0.4532, 0.6596], ["O", 0.6091, 0.73, 0.5702], ["O", 0.0792, 0.975, 0.853], ["O", 0.4702, 0.5438, 0.6628], ["O", 0.7468, 0.7748, 0.643], ["O", 0.7158, 0.1829, 0.7018], ["O", 0.7546, 0.7906, 0.7308], ["O", 0.3536, 0.0075, 0.7869], ["O", 0.3296, 0.2027, 0.4923], ["O", 0.1309, 0.1203, 0.4596], ["O", 0.5173, 0.2941, 0.5362], ["Al", 0.99, 0.5502, 0.5987], ["O", 0.9614, 0.8483, 0.673], ["O", 0.7134, 0.047, 0.8111], ["O", 0.1379, 0.4252, 0.7501], ["O", 0.5267, 0.0086, 0.7125], ["Hf", 0.0813, 0.0988, 0.9068], ["O", 0.0644, 0.9264, 0.7712], ["O", 0.6515, 0.6543, 0.7986], ["O", 0.5807, 0.1169, 0.9812], ["O", 0.9362, 0.3274, 0.6957], ["Hf", 0.6595, 0.3966, 0.9247], ["O", 0.4806, 0.8001, 0.6473], ["O", 0.5564, 0.9854, 0.8951], ["O", 0.4193, 0.4995, 0.4926], ["Hf", 0.1983, 0.5965, 0.5272], ["O", 0.7031, 0.3839, 0.7493], ["O", 0.3859, 0.3291, 0.7182], ["O", 0.0026, 0.2053, 0.9511], ["O", 0.9328, 0.0825, 0.6654], ["Hf", 0.2238, 0.9057, 0.8164], ["O", 0.3412, 0.0808, 0.5732], ["O", 0.6028, 0.1481, 0.5933], ["O", 0.0967, 0.6522, 0.9805], ["O", 0.7813, 0.932, 0.5651], ["Hf", 0.1272, 0.5569, 0.703], ["Hf", 0.3765, 0.1391, 0.7404], ["Al", 0.9253, 0.99, 0.5465], ["Al", 0.6636, 0.8555, 0.5379], ["O", 0.9095, 0.1208, 0.5812], ["O", 0.9528, 0.6372, 0.7402], ["O", 0.8836, 0.3908, 0.4649], ["Hf", 0.9262, 0.9998, 0.8172], ["O", 0.9133, 0.1187, 0.7611], ["O", 0.3773, 0.8794, 0.9741], ["Hf", 0.2612, 0.0695, 0.6273], ["O", 0.7406, 0.2928, 0.8219], ["O", 0.5504, 0.0632, 0.4756], ["O", 0.7372, 0.8045, 0.4921], ["O", 0.2401, 0.4319, 0.5547], ["O", 0.7748, 0.9942, 0.9441], ["O", 0.5119, 0.3364, 0.9568], ["O", 0.0025, 0.9033, 0.589], ["O", 0.7063, 0.5348, 0.9607], ["Hf", 0.0412, 0.9998, 0.712], ["Hf", 0.4279, 0.4461, 0.5559], ["O", 0.9677, 0.9817, 0.4943], ["O", 0.2692, 0.507, 0.9444], ["Hf", 0.7165, 0.1875, 0.7683], ["Al", 0.2012, 0.3709, 0.6088], ["Hf", 0.9615, 0.237, 0.6267], ["O", 0.3827, 0.8957, 0.4571], ["O", 0.0623, 0.5405, 0.4913], ["Hf", 0.5773, 0.1351, 0.6592], ["O", 0.1662, 0.9544, 0.6676], ["O", 0.5165, 0.9253, 0.5452], ["Hf", 0.6077, 0.8584, 0.6937], ["O", 0.6077, 0.4629, 0.5804], ["O", 0.3731, 0.6334, 0.5669], ["Hf", 0.5272, 0.038, 0.8288], ["O", 0.8494, 0.3581, 0.9857], ["O", 0.9119, 0.1202, 0.8671], ["O", 0.2827, 0.7494, 0.7954], ["O", 0.104, 0.5567, 0.8649], ["Hf", 0.4594, 0.1218, 0.5275], ["O", 0.5152, 0.8491, 0.8309], ["O", 0.603, 0.463, 0.8702], ["O", 0.21, 0.7108, 0.6749], ["Hf", 0.6838, 0.2901, 0.5664], ["Hf", 0.2736, 0.5422, 0.8835], ["Hf", 0.8614, 0.6905, 0.6868], ["O", 0.4932, 0.7537, 0.7339], ["Hf", 0.3221, 0.4205, 0.7708], ["Hf", 0.1149, 0.7994, 0.6263], ["O", 0.4359, 0.1672, 0.8558], ["Hf", 0.6564, 0.4681, 0.8097], ["O", 0.5767, 0.3223, 0.6619], ["O", 0.0019, 0.6161, 0.6523], ["O", 0.0005, 0.3183, 0.8095], ["Hf", 0.4518, 0.831, 0.8975], ["O", 0.7511, 0.2485, 0.5086], ["O", 0.5335, 0.1711, 0.7734], ["Al", 0.4301, 0.3892, 0.6654], ["O", 0.2671, 0.8679, 0.6007], ["O", 0.9157, 0.8366, 0.9822], ["O", 0.3105, 0.4095, 0.8418], ["O", 0.8661, 0.8334, 0.824], ["Al", 0.3047, 0.2463, 0.8461], ["O", 0.1803, 0.2162, 0.8779], ["O", 0.615, 0.6207, 0.4633], ["O", 0.151, 0.2129, 0.6218], ["Hf", 0.4583, 0.6986, 0.8001], ["O", 0.2981, 0.5749, 0.7337], ["Hf", 0.822, 0.7038, 0.7868]]}, "definitions": "The barrier for holes is the channel's valence edge less the insulator's, and that for electrons is the insulator's conduction edge less the channel's. By our own rule, the glass's valence edge passes over one filled level for every 20 anions, which in oxides usually puts it 0.2 to 0.7 eV under the highest, and with nitrogen can put it further. Its conduction edge passes over up to as many empty levels that are spread over fewer than ten atoms.", "run_times": ["r²SCAN and HSE06 on the channel's crystal in our DFT code (8 atoms): 120 s on 16 vCPUs (Intel Xeon).", "melt, quench and vibrations of the glass with PET-MAD, 6 runs (116 atoms): 1,861 to 2,797 s each on 4 vCPUs (AMD EPYC).", "r²SCAN relaxation of the glass in our DFT code, 6 runs (116 atoms): 190 to 754 s each on 16 vCPUs (AMD EPYC, Intel Xeon).", "levels of the glass in our DFT code, once with HSE06 and twice with dielectric-dependent PBE0, 6 runs (116 atoms): 586 to 992 s each on 16 vCPUs (AMD EPYC, Intel Xeon).", "melt and quench of the insulator on the channel with PET-MAD, 10 runs (220 atoms): 552 to 1,518 s each on 16 vCPUs (AMD EPYC, Intel Xeon).", "r²SCAN relaxation of the stack in our DFT code, 10 runs (220 atoms): 154 to 469 s each on 16 vCPUs (AMD EPYC, Intel Xeon)."]}